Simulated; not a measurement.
{"formula": "YSc2Cu4Ge4", "space_group": "Immm", "property": "orbital make-up of the electronic states", "method": {"name": "r²SCAN, with Löwdin's projections of the states", "program": "our DFT code", "known_error": "In our tests on 61 crystals, our DFT code and VASP agreed within 0.05 eV on a centre and 1 point on a share nine times in ten, but another choice of orbitals often changes a share by 10 to 60% of itself, and typically moves a centre by 0.1 eV, or by 0.3 for an early metal's d and 0.7 for a metal's p."}, "notes": ["Our DFT code projects the states on free atoms' orbitals, made orthogonal by Löwdin's method, and our own script averages over energy, so counts and shares are approximate.", "A shell's centre is the mean energy of the middle 80% of its filled states, over all its element's atoms, and its marks are the means around their 10% and 90% points. Its count includes its share of the bonds, so a formally empty shell has one too.", "Energies are from the Fermi level, and states are counted down to −12 eV, or −17 for Y 4d, Sc 3d, Ge 4s and Ge 4p. A shell may have gaps between its marks, so its centre is a mean and needn't be a level. Weight in a distant band can pull a mark far out, and the centre too.", "Densities of states are of both spins, and are converged to about 5%, except beside narrow peaks and in dips. Those at the Fermi level are averaged over about 0.1 eV, so beside a steep edge they take in its tail.", "The rest of the states lies in shells that aren't named, such as most elements' outer s, or in no orbital, as between the atoms. Most metals' empty p shells aren't projected on, so their neighbours' counts and shares take in part of that weight.", "The d shells of Y and Sc are wide enough to take in part of the neighbours' states, so their weight in the filled states and at the Fermi level can be too high."], "structure": {"cell": {"a": 4.02, "b": 6.641, "c": 13.425}, "sites": [["Y", "2a", 0, 0, 0], ["Sc", "4j", 0.5, 0, 0.3729], ["Cu", "8l", 0, 0.3079, 0.3282], ["Ge", "4h", 0, 0.186, 0.5], ["Ge", "4i", 0, 0, 0.2216]], "relaxed_in": "r²SCAN", "starting_structure": "a calculated one from the Open Quantum Materials Database"}, "values": {"filled_shells": {"Y 4d": {"electrons_per_atom": 2.3, "centre_eV": -2.75, "lower_mark_eV": -8.0, "upper_mark_eV": -0.5}, "Sc 3d": {"electrons_per_atom": 1.9, "centre_eV": -2.24, "lower_mark_eV": -6.8, "upper_mark_eV": -0.4}, "Cu 3d": {"electrons_per_atom": 9.7, "centre_eV": -3.52, "lower_mark_eV": -4.5, "upper_mark_eV": -2.4}, "Ge 4s": {"electrons_per_atom": 1.4, "centre_eV": -9.24, "lower_mark_eV": -10.9, "upper_mark_eV": -4.4}, "Ge 4p": {"electrons_per_atom": 3.4, "centre_eV": -3.23, "lower_mark_eV": -6.0, "upper_mark_eV": -0.9}}, "states_at_the_fermi_level_per_eV_per_atom": 0.19, "mean_states_per_eV_per_atom_in_ranges_from_the_fermi_level": {"−1.5 to 0 eV": 0.45, "−0.3 to 0 eV": 0.26, "0 to 0.3 eV": 0.17, "0 to 1.5 eV": 0.35}, "shares_at_the_fermi_level_percent": {"Sc 3d": 33, "Ge 4p": 29, "Y 4d": 16, "Cu 3d": 14, "Ge 4s": 2, "the rest": 7}, "states_at_the_fermi_level_per_eV_per_atom_of_its_element": {"Y 4d": 0.33, "Sc 3d": 0.35, "Cu 3d": 0.075, "Ge 4s": 0.01, "Ge 4p": 0.15}}, "ground_state": {"method": "r²SCAN", "program": "our DFT code", "energy_above_hull_meV_per_atom": 0, "magnetic_order": "none"}, "notes_on_the_results": {"notes": ["Within 1.5 eV of the Fermi level the density of states, per eV and atom and averaged over about 0.1 eV, is highest (0.68) at −1.20 eV. Within 1.5 eV of the Fermi level it is lowest (0.16) at +0.15 eV."]}, "run_times": {"this_property": ["Our DFT code, r²SCAN single point with density of states (11 atoms, 9×9×9 k-mesh, 17×17×17 k-mesh for the density of states): 74 s on 16 vCPUs (AMD EPYC)."]}}